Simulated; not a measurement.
{"formula": "Hf2FeRh", "space_group": "P4/mmm", "property": "magnetic ground state among collinear orders", "method": {"name": "r²SCAN", "program": "dft", "known_error": "On metals of V to Ni other than oxides and halides in our tests, it told rightly whether a magnet has a net moment or is an antiferromagnet in 82 of 96, made strong magnets' net moments 14% too large on average, and gave moments to 13 of 22 that have no magnetic order. Its competing phases and elements may have used any of our builds. Put on one zero, their energies agreed within 0.13 meV per atom in nine of ten, but about one magnetic run in fifty ended in another state."}, "notes": ["The moments are spins alone, and a site's is that within a sphere whose radius is about 0.4 of its atom's shortest bond.", "The values with spin–orbit coupling rest on a further run, with no atom moved and the spins started along c. All the others leave it out.", "r²SCAN puts the magnetic metals Cr, Fe and Co too low in energy beside many of their compounds, so one that has been made can seem unstable, most of all where that element is among its competing phases.", "Plain r²SCAN's moments in the antiferromagnetic metals that we tested were about right where the measured ones are large, but 1 to 2 μB too high where those are about 2 μB or less. Plain r²SCAN also gives moments, small or large, to many metals that have no magnetic order."], "caution": "Some of these results are doubtful; see the notes after them.", "structure": {"cell": {"a": 4.516, "c": 3.245}, "sites": [["Hf", "2e", 0, 0.5, 0.5], ["Fe", "1a", 0, 0, 0], ["Rh", "1c", 0.5, 0.5, 0]], "relaxed_in": "r²SCAN", "starting_structure": "a calculated one from the Alexandria database"}, "values": {"magnetic_order": "antiferromagnetic", "kind_of_order_is_decided_in_this_method": true, "net_moment_μB_per_formula_unit": 0.0, "site_moments_μB": {"Fe": [1.65, -1.65]}, "with_spin_orbit": {"sizes_of_spin_moments_μB": {"Fe": 1.62}}, "without_it_on_the_same_k_points": {"sizes_of_spin_moments_μB": {"Fe": 1.62}}, "list_of_orders": [{"order": "the ground state's order (spins opposed in none of the Fe–Fe pairs at 3.21 Å and all at 4.54 Å)", "energy_meV_per_magnetic_atom": -34}, {"order": "parallel spins", "energy_meV_per_magnetic_atom": 0}, {"order": "spins opposed in all of the Fe–Fe pairs at 3.21 Å and none at 4.54 Å", "energy_meV_per_magnetic_atom": 21}, {"order": "spins opposed in half of the Fe–Fe pairs at 3.21 Å and none at 4.54 Å", "energy_meV_per_magnetic_atom": 28}]}, "ground_state": {"method": "r²SCAN", "program": "dft", "energy_above_hull_meV_per_atom": 40}, "notes_on_the_results": {"notes": ["By their coarse meshes of k-points, the list's energies can be several meV off.", "Another structure of this formula, one from Alexandria in space group P4/mmm too but with its atoms arranged differently, lies 25 meV per atom below the crystal.", "Spins are parallel out to 3.24 Å, and opposed in all of the Fe–Fe pairs at 4.52 Å and in all at 5.56 Å. The spins form alternating (110) layers, 3.2 Å apart.", "This is the lowest state found from 14 collinear starts. The list's distances and energies, per Fe, are from rougher runs with fewer k-points, on the structure relaxed from parallel spins. With the two compared states relaxed and with the full k-points, this state lies 32 meV per Fe below parallel spins. The list leaves out further states, from +37 up."]}}